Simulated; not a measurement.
{"material": "amorphous SiO₂/largely crystalline HfO₂ with an oxide layer of 50% Mo and 50% Yb", "family": "dipole layers between amorphous silica and largely crystalline hafnia", "design": {"dopant": "Yb", "codopant": "Mo", "share": 50}, "added_cations_1e14_per_cm2": {"Mo": 3.63, "Yb": 3.63}, "method": "Learned potentials made this structure. NEP89 quenched the two films, and PET-MAD relaxed them, and then, with every mass set to 25 u, melted the middle of the stack at 5000 K, held it at 3200 K for 4.5 ps, cooled it to 1400 K in 9 ps and then to 100 K, and relaxed it. r²SCAN in VASP at 420 eV (PAW, Γ point, dipole correction) then relaxed it for up to 12 steps, towards 0.12 eV/Å. Atoms tagged 0 stayed where the potentials put them, and those tagged 2 moved as one body. A threshold shift is the vacuum step of a blank, which is the same stack with a layer of HfO₂, less this stack's. The learned potential is poor for open 4f shells, so it melted Lu in place of Yb, and only the DFT relaxation tells the two apart. There Yb is trivalent, with its 4f electrons held in the core, so their levels are left out of the gap. Our DFT code has no PAW file of Eu, Gd or Yb with 4f in the core, so VASP calculated these cells. The undoped ones are our DFT code's.", "check_against_measurements": "This method missed its check: for six elements, differences between mean shifts were 0.32 V off, where 0.25 was allowed and predicting no change gives 0.44. That supports a large change's direction, and not its size. The other quantities are unchecked. No measured shift was compared for Mo. No measured shift was compared for Yb.", "limits": "There is no silicon channel, gate metal or fixed charge, and the layer was put at the interface by hand. The potentials have no explicit long-range electrostatics. PET-MAD's energies favour large dipoles more than r²SCAN's do, so it probably exaggerates differences between layers. The slab's free faces can set its gap. The melt's height is fixed by an assumed volume for each oxide, which the added thickness mostly repeats.", "note": "This is one small glass. Its step scatters from glass to glass by 0.6 to 1.2 V, depending on the layer, so only the mean of many is a prediction. A state's shares are of its weight inside VASP's PAW spheres, and another division would give other shares.", "zero_of_the_shifts": "The blank only adds HfO₂ to HfO₂, which should shift nothing, yet its vacuum step lies 0.26 ± 0.05 V from that of the stack with no layer, for an unknown cause. So the zero of these shifts is unsure by about that much, and those from the blank were mostly more negative than the measured ones. This layer's mean shift is negative from the blank and positive from the stack with no layer, so the calculation doesn't show which way it moves a threshold.", "threshold_shift_of_all_cells_V": {"mean": -0.118, "standard_error": 0.078, "cells": 128, "mean_from_the_stack_with_no_layer": 0.147}, "r2SCAN": {"vacuum_step_hafnia_less_silica_eV": -0.486, "slab_gap_eV": 1.914, "highest_filled_state_shares": {"O": 0.94, "Si": 0.0, "Hf": 0.06, "Mo": 0.0, "Yb": 0.0}, "lowest_empty_state_shares": {"O": 0.24, "Si": 0.0, "Hf": 0.02, "Mo": 0.71, "Yb": 0.04}, "threshold_shift_V": -1.305, "largest_force_left_eV_per_angstrom": 0.109, "dopants": {"Mo": {"effective_coordination_number": 4.33, "oxygen_bond_angstrom": 1.82, "share_of_its_oxygens_on_Si": 0.05, "share_of_its_oxygens_on_Hf": 0.63}, "Yb": {"effective_coordination_number": 5.68, "oxygen_bond_angstrom": 2.242, "share_of_its_oxygens_on_Si": 0.53, "share_of_its_oxygens_on_Hf": 0.35}}, "Si_O_Si_bridges": 42, "oxygens_on_one_Si": 12, "O_O_bonds": 0}, "structure_from_the_learned_potentials": {"cell_angstrom": [10.5, 10.5, 30.0], "elements": "O O Si O Si O Si O O O O Si O Si O O Si O O O O O O Si O O O O Si O O O Si Si Si O O Si O O Si O Si O O Si Si O O Si O Si Si O Si Si O O O O O O O O O O O Si O O Si Si Hf O O Hf O Hf Hf O O O O O O Hf O Hf O O O O O Hf Hf O Hf Hf O O Hf Hf O O Hf Hf Hf O O Hf O Hf O O O O O O Hf Hf O O O Hf O Hf O O O O O O O O O O O O Hf O O O Hf Hf O O O Mo Yb O O O Mo O O O O Yb O Yb O O O O Yb Mo O O O Mo", "tags": "11100011000100101010111111001111011110100100110001010000101110011011010122222211221222221121222212211121121121211122221212121121112111112112112111111111111111111111111111", "positions_angstrom": [[7.536, 5.035, 10.755], [2.915, 5.17, 10.3], [0.51, 6.205, 10.911], [10.055, 2.446, 9.027], [4.059, 4.326, 6.077], [10.076, 6.903, 7.869], [3.077, 5.41, 11.921], [7.032, 3.587, 13.067], [9.13, 8.247, 5.99], [6.52, 6.773, 7.832], [8.006, 0.011, 5.922], [4.768, 9.374, 10.579], [5.602, 4.932, 6.011], [1.937, 6.441, 5.769], [1.095, 7.268, 9.827], [5.473, 0.71, 6.659], [3.748, 3.416, 14.062], [7.048, 4.171, 8.064], [7.015, 7.255, 12.404], [9.766, 10.467, 7.775], [8.857, 0.51, 10.309], [5.464, 8.139, 9.789], [4.826, 0.255, 9.7], [3.614, 1.289, 9.466], [5.219, 5.055, 9.541], [9.673, 6.784, 11.605], [3.003, 5.303, 5.231], [2.064, 6.485, 7.394], [9.353, 10.453, 11.742], [6.474, 5.497, 18.872], [0.278, 4.696, 10.346], [4.117, 6.415, 12.632], [3.913, 1.186, 6.503], [8.288, 7.581, 11.452], [6.607, 4.278, 9.603], [3.888, 2.86, 9.731], [1.63, 6.252, 12.145], [9.46, 9.825, 6.285], [4.439, 1.94, 13.948], [7.665, 1.368, 8.117], [1.809, 9.397, 6.026], [8.05, 7.763, 9.866], [6.841, 5.403, 7.008], [6.835, 9.361, 8.035], [9.164, 0.839, 13.102], [10.381, 3.125, 10.523], [6.793, 7.977, 8.891], [0.389, 10.054, 5.501], [3.007, 0.001, 5.794], [7.609, 3.57, 11.587], [3.948, 2.685, 5.785], [3.802, 4.381, 9.182], [1.074, 7.456, 8.23], [0.328, 6.162, 5.464], [9.141, 1.09, 8.791], [9.542, 6.713, 6.342], [2.336, 0.484, 12.969], [3.537, 4.511, 7.558], [3.1, 3.981, 12.682], [6.66, 2.863, 10.436], [9.107, 3.074, 11.507], [3.166, 1.264, 7.949], [1.465, 8.93, 7.589], [0.915, 2.286, 11.435], [3.341, 8.896, 11.084], [2.218, 7.992, 5.264], [6.407, 0.348, 19.162], [8.65, 0.466, 14.62], [8.254, 5.712, 6.229], [2.373, 0.704, 10.256], [6.946, 0.243, 7.165], [1.563, 0.792, 11.621], [9.921, 8.762, 24.332], [2.918, 2.264, 22.763], [8.166, 4.668, 24.758], [8.17, 0.854, 23.243], [9.916, 2.266, 22.76], [4.668, 0.854, 23.246], [4.636, 5.088, 19.461], [8.214, 0.97, 21.169], [2.918, 7.512, 22.746], [1.169, 9.906, 24.764], [7.878, 3.168, 19.999], [8.172, 9.91, 24.764], [9.92, 4.985, 22.944], [6.42, 8.763, 24.336], [6.418, 10.239, 22.954], [1.171, 6.1, 23.226], [4.354, 1.743, 16.46], [8.775, 1.666, 15.69], [4.666, 9.91, 24.769], [10.146, 1.505, 18.67], [9.924, 7.512, 22.744], [2.92, 3.518, 24.344], [6.419, 3.521, 24.34], [8.167, 2.224, 24.716], [3.092, 2.247, 20.626], [9.918, 3.519, 24.342], [9.921, 10.239, 22.948], [2.599, 4.115, 20.22], [6.462, 9.056, 13.439], [8.351, 5.016, 19.344], [4.671, 2.222, 24.72], [3.734, 9.584, 16.594], [3.051, 7.613, 20.618], [1.169, 0.853, 23.242], [9.759, 2.186, 20.575], [4.622, 0.988, 21.165], [1.169, 7.464, 24.702], [9.778, 7.589, 20.612], [1.17, 4.662, 24.76], [1.215, 5.178, 19.204], [2.692, 1.644, 18.684], [10.384, 9.403, 20.197], [6.419, 4.986, 22.938], [8.172, 7.47, 24.698], [6.414, 2.265, 22.759], [2.921, 4.983, 22.946], [1.141, 10.383, 19.085], [8.17, 6.103, 23.224], [10.238, 3.845, 15.122], [4.671, 4.667, 24.76], [9.991, 6.398, 18.988], [2.919, 8.761, 24.334], [1.192, 1.323, 20.949], [10.296, 2.534, 16.924], [1.165, 2.219, 24.717], [4.512, 6.191, 21.105], [5.963, 8.373, 17.553], [5.016, 3.244, 20.142], [6.421, 7.516, 22.746], [0.695, 9.341, 17.465], [2.969, 6.396, 18.983], [8.657, 5.922, 14.088], [1.461, 1.452, 16.36], [5.098, 8.587, 20.285], [4.673, 7.469, 24.698], [2.649, 3.344, 15.261], [6.426, 1.858, 20.655], [2.919, 10.237, 22.95], [1.189, 6.65, 20.971], [2.617, 9.334, 19.817], [4.67, 6.102, 23.225], [0.204, 8.472, 15.855], [7.008, 0.296, 14.413], [9.219, 9.534, 15.089], [6.256, 7.633, 14.968], [6.351, 9.067, 19.212], [2.82, 8.207, 12.902], [0.413, 10.109, 11.566], [5.699, 9.753, 11.856], [4.982, 4.304, 14.605], [2.998, 2.719, 17.083], [8.37, 6.123, 21.062], [9.1, 4.231, 17.458], [1.296, 3.827, 17.634], [7.882, 8.47, 19.77], [2.978, 0.427, 14.932], [8.488, 9.109, 12.126], [6.444, 5.686, 13.884], [3.781, 6.882, 16.129], [10.076, 6.585, 16.203], [4.463, 9.13, 14.22], [3.927, 4.069, 17.702], [6.36, 2.565, 14.875], [9.124, 5.102, 15.589], [1.68, 8.836, 14.653], [7.342, 4.472, 15.607], [10.287, 4.048, 20.121], [4.746, 8.253, 16.058]]}, "structure_after_r2SCAN": {"cell_angstrom": [10.5, 10.5, 30.0], "elements": "O O Si O Si O Si O O O O Si O Si O O Si O O O O O O Si O O O O Si O O O Si Si Si O O Si O O Si O Si O O Si Si O O Si O Si Si O Si Si O O O O O O O O O O O Si O O Si Si Hf O O Hf O Hf Hf O O O O O O Hf O Hf O O O O O Hf Hf O Hf Hf O O Hf Hf O O Hf Hf Hf O O Hf O Hf O O O O O O Hf Hf O O O Hf O Hf O O O O O O O O O O O O Hf O O O Hf Hf O O O Mo Yb O O O Mo O O O O Yb O Yb O O O O Yb Mo O O O Mo", "tags": "11100011000100101010111111001111011110100100110001010000101110011011010122222211221222221121222212211121121121211122221212121121112111112112112111111111111111111111111111", "positions_angstrom": [[7.508, 4.978, 10.801], [2.896, 5.143, 10.271], [0.522, 6.199, 10.907], [10.055, 2.446, 9.027], [4.059, 4.326, 6.077], [10.076, 6.903, 7.869], [3.08, 5.347, 11.892], [6.977, 3.447, 13.043], [9.13, 8.247, 5.99], [6.52, 6.773, 7.832], [8.006, 0.011, 5.922], [4.781, 9.363, 10.584], [5.602, 4.932, 6.011], [1.937, 6.441, 5.769], [1.111, 7.262, 9.824], [5.473, 0.71, 6.659], [3.747, 3.325, 13.994], [7.048, 4.171, 8.064], [7.046, 7.228, 12.401], [9.766, 10.467, 7.775], [8.837, 0.5, 10.295], [5.458, 8.129, 9.778], [4.83, 0.241, 9.698], [3.62, 1.273, 9.467], [5.221, 5.028, 9.555], [9.702, 6.805, 11.6], [3.003, 5.303, 5.231], [2.064, 6.485, 7.394], [9.345, 10.449, 11.726], [6.56, 5.305, 18.785], [0.256, 4.701, 10.34], [4.156, 6.325, 12.589], [3.913, 1.186, 6.503], [8.303, 7.574, 11.445], [6.608, 4.246, 9.608], [3.901, 2.843, 9.725], [1.648, 6.207, 12.136], [9.46, 9.825, 6.285], [4.465, 1.868, 13.854], [7.665, 1.368, 8.117], [1.809, 9.397, 6.026], [8.052, 7.741, 9.858], [6.841, 5.403, 7.008], [6.835, 9.361, 8.035], [9.15, 0.832, 13.082], [10.379, 3.128, 10.519], [6.793, 7.977, 8.891], [0.389, 10.054, 5.501], [3.007, 0.001, 5.794], [7.594, 3.48, 11.585], [3.948, 2.685, 5.785], [3.805, 4.361, 9.174], [1.074, 7.456, 8.23], [0.328, 6.162, 5.464], [9.141, 1.09, 8.791], [9.542, 6.713, 6.342], [2.292, 0.513, 12.978], [3.537, 4.511, 7.558], [3.084, 3.914, 12.631], [6.672, 2.804, 10.391], [9.108, 3.037, 11.501], [3.166, 1.264, 7.949], [1.465, 8.93, 7.589], [0.934, 2.299, 11.404], [3.36, 8.886, 11.11], [2.218, 7.992, 5.264], [6.515, 0.166, 19.046], [8.648, 0.419, 14.592], [8.254, 5.712, 6.229], [2.384, 0.689, 10.26], [6.946, 0.243, 7.165], [1.555, 0.796, 11.613], [10.033, 8.586, 24.195], [3.029, 2.088, 22.626], [8.278, 4.492, 24.622], [8.282, 0.678, 23.106], [10.028, 2.091, 22.623], [4.78, 0.678, 23.11], [4.723, 4.9, 19.36], [8.311, 0.808, 21.046], [3.03, 7.336, 22.61], [1.281, 9.73, 24.627], [7.98, 3.0, 19.901], [8.284, 9.735, 24.627], [10.032, 4.809, 22.807], [6.532, 8.587, 24.199], [6.53, 10.063, 22.817], [1.283, 5.924, 23.09], [4.434, 1.648, 16.358], [8.793, 1.591, 15.68], [4.778, 9.734, 24.632], [10.247, 1.361, 18.577], [10.036, 7.337, 22.607], [3.032, 3.342, 24.208], [6.531, 3.345, 24.203], [8.279, 2.049, 24.579], [3.202, 2.069, 20.518], [10.03, 3.343, 24.205], [10.033, 10.063, 22.811], [2.697, 3.927, 20.121], [6.467, 9.002, 13.428], [8.44, 4.841, 19.235], [4.782, 2.047, 24.583], [3.761, 9.455, 16.522], [3.164, 7.448, 20.5], [1.281, 0.677, 23.105], [9.849, 2.031, 20.467], [4.736, 0.818, 21.044], [1.281, 7.288, 24.565], [9.876, 7.408, 20.493], [1.282, 4.486, 24.623], [1.312, 5.023, 19.155], [2.788, 1.488, 18.574], [10.452, 9.228, 20.079], [6.531, 4.81, 22.802], [8.284, 7.294, 24.561], [6.526, 2.089, 22.622], [3.033, 4.807, 22.809], [1.205, 10.214, 18.997], [8.282, 5.927, 23.088], [10.298, 3.736, 15.065], [4.783, 4.491, 24.623], [10.095, 6.223, 18.875], [3.031, 8.585, 24.197], [1.296, 1.133, 20.828], [10.357, 2.429, 16.858], [1.277, 2.043, 24.58], [4.61, 6.013, 20.982], [5.989, 8.169, 17.478], [5.104, 3.048, 20.008], [6.533, 7.34, 22.609], [0.718, 9.194, 17.369], [3.064, 6.226, 18.889], [8.66, 5.626, 13.88], [1.508, 1.325, 16.295], [5.181, 8.429, 20.212], [4.785, 7.293, 24.561], [2.658, 3.205, 15.192], [6.531, 1.687, 20.532], [3.031, 10.061, 22.814], [1.292, 6.473, 20.859], [2.689, 9.145, 19.669], [4.782, 5.926, 23.088], [0.199, 8.384, 15.758], [7.012, 0.224, 14.403], [9.244, 9.483, 15.018], [6.256, 7.52, 14.888], [6.434, 8.884, 19.117], [2.86, 8.121, 12.911], [0.403, 10.123, 11.527], [5.745, 9.717, 11.839], [4.964, 4.229, 14.553], [3.046, 2.598, 17.018], [8.475, 5.956, 20.937], [9.143, 4.071, 17.36], [1.362, 3.69, 17.571], [7.978, 8.266, 19.632], [3.028, 0.361, 14.894], [8.5, 9.097, 12.106], [6.424, 5.578, 13.805], [3.747, 6.758, 15.992], [9.967, 6.518, 16.032], [4.488, 9.042, 14.163], [3.999, 3.959, 17.591], [6.308, 2.482, 14.896], [9.119, 4.967, 15.464], [1.684, 8.77, 14.584], [7.315, 4.41, 15.562], [10.374, 3.885, 20.022], [4.755, 8.108, 16.001]]}, "run_times": ["melt and quench of 2 cells with the learned potential PET-MAD, 64 runs (170 atoms): 2,215 to 4,688 s each on 4 vCPUs (AMD EPYC, Intel Xeon).", "r²SCAN relaxation in VASP, 128 runs (170 atoms): 1,305 to 7,396 s each on 16 vCPUs (AMD EPYC, Intel Xeon).", "HSE06 single point in VASP, 4 runs (170 atoms): 1,923 to 3,424 s each on 16 vCPUs (AMD EPYC, Intel Xeon)."]}